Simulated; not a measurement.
{"formula": "SrC6", "space_group": "P6_3/mmc", "property": "optical response and colour of a metal", "method": {"name": "r²SCAN", "program": "dft", "known_error": "In our tests on 21 metals, its reflectance near 633 nm missed the measured one by 4 percentage points in the median, but by 19 to 28 in copper, TiN and AuAl₂, and in an earlier test by 38 in VN."}, "notes": ["The spectrum is that of independent particles, without local fields or spin–orbit coupling. The free electrons' damping isn't calculated, but taken as 0.1 eV. The transitions between bands are smeared by 0.1 eV, and their lifetimes, which would smooth peaks and dips, are left out.", "A reflectance is a flat surface's at normal incidence, and the colour is that of its mirror reflection in daylight. They and ε are means over polarisations. The film is free-standing and has that mean ε, and the sunlight is AM1.5G. The sphere is far smaller than the wavelength, and a value for a range is a mean over photon energy.", "The lowest plasmon is taken as the first energy at which ε₁ rises through zero with an ε₂ under 2, or under 5 if that zero is sharp. The strongest peak of energy loss can lie far higher."], "structure": {"cell": {"a": 4.319, "c": 9.847}, "sites": [["Sr", "2c", "1/3", "2/3", 0.25], ["C", "12i", 0.3334, 0, 0]], "relaxed_in": "r²SCAN", "starting_structure": "a calculated one from the Materials Project"}, "values": {"unscreened_plasma_energy_of_free_electrons_eV": 5.81, "least_unscreened_plasma_energy_over_polarisations_eV": 3.25, "polarisation_of_plasmon_and_onset": "across c", "lowest_plasmon_eV": 3.88, "interband_onset_eV": null, "width_of_clear_window_above_plasmon_eV": 0.0, "reflectance_percent": {"450 nm": 52, "550 nm": 62, "633 nm": 73, "650 nm": 75}, "permittivity_at_633_nm": {"ε1": -7.8, "ε2": 1.4}, "interband_ε2": {"0.5 eV": 42, "0.75 eV": 13, "1 eV": 7.0, "1.25 eV": 4.1, "1.5 eV": 2.6, "2 eV": 0.9, "3 eV": 1.7, "5 eV": 2.0}, "plasmonic_quality_−ε1/ε2_at_633_nm": 5.5, "colour_CIELAB": {"L*": 84, "a*": 1, "b*": 10, "C*": 10}, "sunlight_absorbed_by_an_opaque_piece_percent": 28, "daylight_through_a_10_nm_film_percent": 80, "width_of_hyperbolic_range_eV": 0.93, "absorption_of_a_small_sphere_in_water_um2_per_um3": {"400 to 700 nm": 62, "700 to 1350 nm": 10}, "mean_interband_ε2_from_800_to_2500_nm": 10}, "ground_state": {"method": "r²SCAN", "program": "dft", "energy_above_hull_meV_per_atom": 0, "magnetic_order": "none"}, "notes_on_the_results": {"notes": ["The free electrons' plasma energy is 5.81 eV (6.7 across c and 3.2 along c). The plasmon is given for light polarised across c, where the crystal conducts best. With the transitions between bands, the lowest plasmon lies at 3.88 eV, where that polarisation's ε₁ rises through zero and ε₂, with the free electrons' part, is 1.1. By axis, the lowest plasmons are: 3.88 eV across c and 2.05 eV along c.", "Up to 8 eV, the mean ε₂ of the transitions between bands has local peaks of 1.8 at 3.1 eV and 2.2 at 4.8 eV. For light polarised across c, the ε₂ of the transitions between bands is already over 1 at 0.3 eV, the lowest energy that is looked at, so no onset is given. But it falls under 1 higher up. Counting only energies below 5 eV, it stays there longest from 1.80 eV, and that stretch ends at 2.57 eV. It is over 1 at the plasmon, so no clear window, in which it would stay under 1, opens there.", "At 633 nm, by axis, ε is −11 + 1.4i across c and −0.66 + 1.4i along c. Depending on the polarisation, it reflects 94% across c and 31% along c, a contrast of 62 points by the unrounded values.", "Between 0.5 and 5 eV, a small sphere of it in water absorbs with its most prominent peak at 2.73 eV, where its cross-section for each volume is 141 μm² per μm³ and ε is −3.6 + 1.4i for the polarisation that absorbs most. The sphere's plasmon needs ε₁ near −3.5 and a small ε₂.", "From 2.17 eV to 3.10 eV the crystal is hyperbolic: ε₁ is negative for one polarisation and positive for another, and in both larger in size than ε₂. The loss matters least at 2.32 eV, where ε is −6.6 + 1.0i across c and 2.1 + 0.98i along c. Its lower end is set by the positive ε₁, and just beyond it ε is 0.81 + 0.86i along c. Its upper end is set by the positive ε₁, and just beyond it ε is 2.5 + 2.5i along c."]}, "run_times": {"this_property": ["r²SCAN single point with independent-particle optics (14 atoms, 500 k-points, 63 empty bands, k·p interpolation between the k-points): 15 min on 4 vCPUs (AMD EPYC)."]}}